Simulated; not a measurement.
{"formula": "Na2ThPuF8", "space_group": "I-4m2", "property": "magnetic ground state among collinear orders", "method": {"name": "r²SCAN+U (U = 1 eV on Pu)", "program": "dft", "known_error": "Our tests don't give its error for the magnetic order of a compound of Np or Pu, and it can choose the wrong order, or give one to a crystal that really has none."}, "notes": ["The moments are spins alone, and a site's is that within a sphere whose radius is about 0.4 of its atom's shortest bond.", "The values with spin–orbit coupling rest on a further run, with no atom moved and the spins started along c. All the others leave it out. A small change in an actinide's spin doesn't show that the coupling matters little.", "The moments on plutonium are the spins alone, without the orbital moment, which opposes the spin and is usually as large or larger. The real moments on plutonium, and their order, may be quite different, or they may vanish. With five 5f electrons plutonium's real moment is about 1 μB at most, and with six it is zero, so a larger spin here doesn't mean a larger real moment.", "With spin–orbit coupling a gap in r²SCAN+U is usually too narrow, so it needn't be nearer the real one than the gap without."], "caution": "Some of these results are doubtful; see the notes after them.", "structure": {"cell": {"a": 5.625, "c": 11.332}, "sites": [["Na", "2a", 0, 0, 0], ["Na", "2c", 0, 0.5, 0.25], ["Th", "2b", 0, 0, 0.5], ["Pu", "2d", 0, 0.5, 0.75], ["F", "16j", 0.2386, 0.2437, 0.3806]], "relaxed_in": "r²SCAN+U (U = 1 eV on Pu)", "starting_structure": "a calculated one from the Alexandria database"}, "values": {"magnetic_order": "ferromagnetic", "kind_of_order_is_decided_in_this_method": false, "net_moment_μB_per_formula_unit": 6.0, "magnetisation_T": 0.39, "site_moments_μB": {"Th": 0.07, "Pu": 5.16}, "with_spin_orbit": {"sizes_of_spin_moments_μB": {"Pu": 4.98}, "net_spin_moment_μB_per_formula_unit": 5.84}, "without_it_on_the_same_k_points": {"sizes_of_spin_moments_μB": {"Pu": 5.16}, "net_spin_moment_μB_per_formula_unit": 6.0}, "list_of_orders": [{"order": "parallel spins", "energy_meV_per_magnetic_atom": 0}, {"order": "spins opposed in none of the Pu–Pu pairs at 5.63 Å and all at 6.92 Å", "energy_meV_per_magnetic_atom": 0.5}, {"order": "spins opposed in half of the Pu–Pu pairs at 5.63 Å and half at 6.92 Å", "energy_meV_per_magnetic_atom": 0.7}, {"order": "spins opposed in all of the Pu–Pu pairs at 5.63 Å and half at 6.92 Å", "energy_meV_per_magnetic_atom": 1.1}]}, "ground_state": {"method": "r²SCAN+U", "program": "dft", "energy_above_hull_meV_per_atom": 43}, "notes_on_the_results": {"notes": ["By their coarse meshes of k-points, the list's energies can be several meV off.", "The lowest calculated mixture of competing phases rests on the fitted energy of Pu, with which that metal's compounds can be off by 1 eV for each of its atoms. Alloys and other metal-rich compounds of Pu are left out in r²SCAN+U, and one of them might lower the mixture.", "The magnetic order is undecided, since the lowest states are too close to rank with confidence. One of them has opposed spins and no net moment, and the values are for another.", "This is the lowest state found from four collinear starts. The list's distances and energies, per Pu, are from rougher runs with fewer k-points, on the structure relaxed from parallel spins. With the full k-points, and relaxed only where that promised a gain, the best other state lies 0.6 meV per Pu higher. The gap depends on the order: in r²SCAN+U and on the same k-points, another state, with opposed spins and no net moment, has a gap that is 0.13 eV wider.", "The electrons with a U may settle in several states, and this is the lowest that a search found in this cell."]}}